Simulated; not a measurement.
{"material": "amorphous Si₈₉Ge₁₁ oxide", "family": "silicate glasses and oxynitrides", "design": {"base": "Si", "second": "Ge", "second_percent": 11, "third": null, "third_percent": 0, "fourth": null, "fourth_percent": 0, "nitrogen": 0}, "nominal_atomic_percent": {"Ge": 3.67, "O": 66.67, "Si": 29.67}, "method": "One cell of this glass, which learned potentials quenched from the melt and DFT then relaxed. One cell's values scatter about the glass's. Springs kept the hot anions from pairing. So fast a quench leaves more disorder than a real glass has, and the composition may really crystallise or unmix. VASP then calculated the cells in r²SCAN+rVV10 at one k-point, without spin. A cell counts as relaxed if no force is over 0.15 eV/Å. A learned potential proposes how the ions follow a strain or a field, and directions in which it slides are pinned. That can leave one cell's modulus a fifth too high. The moduli are Voigt's averages, an upper bound. Neighbours are counted within 1.32 times the cation's usual distance to its three nearest anions, and their means are over the cations. The mean bond length averages each kind of bond's median. The formation energy is from the elements' crystals and molecules, whose runs had their own cutoff and k-meshes, with no correction. The electrons' responses are plain r²SCAN's. The spectrum is of independent electrons on a finer mesh, with the empty bands raised by HSE06's shift. Tauc's line is fitted where α is 30,000 to 100,000 per cm, and no gap is given where it ends well below the cells' lowest transitions. The index is at 633 nm, from ε∞ in a finite field, with that spectrum's dispersion.", "check_against_measurements": {"summary": "Against measurements on dense films and bulk glasses of oxides and oxynitrides, this method's mean error, and its root-mean-square error in a change, were: density 1% low and 5% (45 cases); Young's modulus 18% low and 21% (29 cases); index 1% high and 3% (34 cases); dielectric constant κ 3% low and 37% (76 cases); Tauc gap 13% low and 23% (31 cases, and 1 with no value). Over amorphous materials of all sorts, they were 1% high and 2% for 50 bond lengths, and 1% high and 13% for 53 coordination numbers. No formation energy or thermal conductivity was compared.", "properties": {"density": {"bar": "met", "least_change_taken_as_resolved": "12%"}, "Young's modulus": {"bar": "missed, with an error in a change of 21% (23% among films), against a bar of 11% and 64% for predicting no change", "least_change_taken_as_resolved": "26%"}, "refractive index": {"bar": "missed, with an error in a change of 4.1% among films, against a bar of 3.5% and 19% for predicting no change", "least_change_taken_as_resolved": "7%"}, "dielectric constant κ": {"bar": "missed, with an error in a change of 37% (45% among films), against a bar of 15% and 90% for predicting no change", "least_change_taken_as_resolved": "45%"}, "Tauc gap": {"bar": "missed, with an error in a change of 23%, against a bar of 9% and 39% for predicting no change", "least_change_taken_as_resolved": "26%"}, "mean bond length": {"bar": "missed, with an error in a change of 2.7% among films, against a bar of 2% and 22% for predicting no change", "least_change_taken_as_resolved": "4%"}, "mean coordination number": {"bar": "missed, with an error in a change of 13% (15% among films), against a bar of 10% and 69% for predicting no change", "least_change_taken_as_resolved": "17%"}}}, "atoms_in_the_cell": {"Ge": 4, "O": 66, "Si": 29}, "density_g_per_cm3": 2.265, "youngs_modulus_gpa": 59.829, "mean_coordination": 4.0, "mean_bond_length_angstrom": 1.634, "formation_energy_ev_per_atom": -2.79, "bulk_modulus_gpa": 35.52, "shear_modulus_gpa": 24.535, "failures": [], "structure_from_the_learned_potential": {"cubic_cell_side_angstrom": 11.663, "positions_angstrom": {"Ge": [[10.694, 10.604, 10.388], [3.52, 6.555, 0.28], [8.918, 9.293, 3.512], [1.168, 5.747, 9.841]], "O": [[5.328, 1.225, 8.074], [0.302, 4.602, 1.881], [9.927, 11.441, 9.074], [5.806, 8.176, 8.725], [6.657, 5.469, 2.526], [4.496, 3.876, 11.453], [0.269, 0.044, 4.073], [10.278, 2.587, 11.214], [8.786, 4.532, 10.248], [10.255, 2.075, 4.28], [9.667, 1.161, 6.846], [3.954, 2.894, 4.275], [9.501, 5.849, 2.416], [2.785, 10.838, 3.725], [10.724, 1.147, 1.846], [7.588, 6.355, 4.437], [4.526, 6.939, 10.586], [0.169, 6.94, 2.997], [10.442, 10.369, 6.696], [11.373, 4.857, 10.162], [5.377, 7.717, 3.574], [0.75, 9.192, 4.152], [0.924, 2.383, 3.196], [10.501, 9.053, 10.819], [3.227, 8.046, 1.114], [5.058, 5.307, 4.695], [6.186, 9.93, 4.74], [0.397, 0.598, 7.667], [0.977, 2.414, 0.56], [2.052, 9.264, 10.773], [6.84, 4.788, 0.252], [3.363, 4.303, 6.427], [2.851, 3.501, 2.002], [2.903, 10.704, 1.091], [5.164, 10.115, 7.055], [9.478, 3.7, 6.208], [1.031, 9.964, 8.516], [5.422, 3.25, 2.103], [8.982, 10.842, 4.405], [4.859, 10.638, 9.526], [9.189, 8.521, 5.116], [4.316, 1.434, 10.358], [6.432, 0.599, 5.92], [10.913, 4.71, 4.265], [7.82, 10.207, 6.774], [2.913, 0.217, 8.303], [10.247, 8.999, 2.471], [4.37, 6.024, 8.124], [4.473, 5.731, 1.46], [4.056, 3.534, 8.874], [10.089, 3.021, 8.639], [1.056, 7.38, 9.209], [8.469, 3.894, 3.773], [1.824, 10.743, 6.083], [1.911, 4.928, 8.502], [7.438, 9.049, 2.627], [3.29, 8.772, 8.471], [5.016, 10.186, 2.469], [5.69, 3.148, 6.174], [7.625, 2.419, 7.618], [11.553, 0.207, 11.214], [6.645, 5.771, 9.452], [4.017, 1.048, 2.375], [2.044, 5.791, 11.365], [0.896, 9.072, 1.511], [6.444, 3.155, 9.943]], "Si": [[11.068, 5.535, 2.87], [0.106, 8.545, 2.804], [4.792, 9.405, 8.459], [3.424, 4.712, 7.987], [11.347, 1.355, 3.35], [7.196, 4.543, 10.363], [6.032, 6.275, 3.864], [1.62, 11.211, 7.614], [6.272, 1.857, 6.939], [1.399, 10.633, 4.523], [3.7, 11.136, 2.429], [6.387, 10.655, 6.144], [4.831, 2.972, 10.172], [1.862, 8.775, 9.257], [10.535, 0.058, 7.596], [4.526, 3.922, 5.372], [5.35, 6.699, 9.225], [11.263, 1.58, 0.357], [9.808, 3.573, 4.646], [1.271, 3.289, 1.896], [4.048, 2.63, 2.685], [9.198, 2.613, 7.362], [8.168, 5.38, 3.224], [5.968, 9.221, 3.33], [4.332, 0.447, 9.07], [10.182, 3.757, 10.077], [5.451, 4.483, 1.039], [2.263, 9.275, 0.697], [9.131, 9.998, 5.837]]}}, "structure_relaxed_by_dft": {"cubic_cell_side_angstrom": 11.657, "positions_angstrom": {"Ge": [[10.859, 10.552, 10.302], [3.505, 6.55, 0.3], [8.908, 9.295, 3.477], [1.145, 5.753, 9.854]], "O": [[5.319, 1.23, 8.089], [0.284, 4.598, 1.862], [9.963, 11.39, 9.058], [5.768, 8.175, 8.733], [6.623, 5.453, 2.527], [4.496, 3.916, 11.467], [0.287, 0.055, 4.105], [10.314, 2.557, 11.195], [8.769, 4.476, 10.23], [10.235, 2.058, 4.215], [9.622, 1.131, 6.839], [3.948, 2.899, 4.283], [9.472, 5.839, 2.404], [2.79, 10.831, 3.754], [10.796, 1.085, 1.801], [7.565, 6.362, 4.426], [4.484, 6.935, 10.58], [0.146, 6.933, 3.003], [10.455, 10.351, 6.66], [11.342, 4.861, 10.16], [5.359, 7.727, 3.58], [0.739, 9.186, 4.148], [0.931, 2.382, 3.17], [10.699, 9.006, 10.789], [3.245, 8.05, 1.141], [5.042, 5.309, 4.71], [6.178, 9.942, 4.73], [0.385, 0.615, 7.625], [1.024, 2.423, 0.538], [2.111, 9.247, 10.777], [6.853, 4.786, 0.264], [3.334, 4.293, 6.436], [2.854, 3.543, 2.017], [2.873, 10.713, 1.112], [5.172, 10.124, 7.053], [9.476, 3.658, 6.187], [0.998, 10.023, 8.604], [5.423, 3.246, 2.108], [8.986, 10.84, 4.379], [4.838, 10.64, 9.53], [9.188, 8.505, 5.074], [4.285, 1.45, 10.378], [6.442, 0.614, 5.933], [10.887, 4.692, 4.243], [7.829, 10.194, 6.746], [2.901, 0.241, 8.306], [10.241, 9.005, 2.444], [4.34, 6.032, 8.116], [4.471, 5.745, 1.488], [4.047, 3.545, 8.886], [10.102, 2.997, 8.623], [1.067, 7.383, 9.198], [8.435, 3.89, 3.776], [1.813, 10.688, 6.117], [1.893, 4.919, 8.528], [7.418, 9.045, 2.611], [3.251, 8.821, 8.425], [5.004, 10.202, 2.466], [5.673, 3.158, 6.196], [7.617, 2.434, 7.637], [0.012, 0.213, 11.125], [6.61, 5.752, 9.458], [3.984, 1.065, 2.382], [2.012, 5.803, 11.388], [0.9, 9.048, 1.507], [6.423, 3.137, 9.964]], "Si": [[11.044, 5.528, 2.854], [0.101, 8.537, 2.797], [4.772, 9.414, 8.451], [3.399, 4.713, 7.995], [11.361, 1.336, 3.323], [7.182, 4.528, 10.362], [6.003, 6.28, 3.869], [1.609, 11.224, 7.627], [6.265, 1.868, 6.958], [1.399, 10.615, 4.547], [3.681, 11.144, 2.442], [6.392, 10.659, 6.138], [4.808, 2.988, 10.194], [1.855, 8.783, 9.267], [10.524, 0.042, 7.57], [4.507, 3.923, 5.388], [5.323, 6.692, 9.227], [11.329, 1.55, 0.314], [9.788, 3.546, 4.62], [1.279, 3.303, 1.878], [4.04, 2.646, 2.69], [9.19, 2.595, 7.359], [8.142, 5.374, 3.221], [5.953, 9.23, 3.322], [4.317, 0.463, 9.089], [10.181, 3.73, 10.067], [5.47, 4.508, 1.073], [2.272, 9.268, 0.712], [9.139, 9.98, 5.805]]}}, "run_times": ["melt and quench on the learned potential PET-MAD-S 1.6 (with VASP's single points, to correct its pressure), 6 runs (99 to 102 atoms): 4,852 to 7,692 s each on 4 vCPUs (AMD EPYC).", "r²SCAN+rVV10 relaxation in VASP, 6 runs (99 to 102 atoms): 429 to 1,337 s each on 16 vCPUs (AMD EPYC, Intel Xeon).", "r²SCAN response to a field in VASP, 4 runs (99 to 102 atoms): 747 to 2,047 s each on 16 vCPUs (AMD EPYC, Intel Xeon).", "r²SCAN+rVV10 force constants in VASP, 4 runs (99 to 102 atoms): 870 to 1,333 s each on 16 vCPUs (AMD EPYC, Intel Xeon).", "r²SCAN+rVV10 elastic constants in VASP, 6 runs (99 to 102 atoms): 1,480 to 2,246 s each on 16 vCPUs (AMD EPYC, Intel Xeon).", "HSE06 levels in VASP, 4 runs (99 to 102 atoms): 151 to 197 s each on 16 vCPUs (AMD EPYC, Intel Xeon).", "r²SCAN optical spectrum in VASP, 4 runs (99 to 102 atoms): 364 to 738 s each on 16 vCPUs (AMD EPYC, Intel Xeon).", "r²SCAN response to a field in VASP (again, by damped steps, as the Born charges had missed their sum rule), 2 runs (99 to 102 atoms): 1,596 to 3,075 s each on 16 vCPUs (AMD EPYC)."]}